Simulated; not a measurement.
{"formula": "V5WRu4", "space_group": "P4/mmm", "property": "Bader charges", "method": {"name": "r²SCAN, with Bader's analysis of the density", "program": "our DFT code", "known_error": "In our tests on over 100 crystals, our DFT code's and VASP's mean charges of an element differed by 0.01 e in the median, and by about 0.3 e at most, in perchlorates, where our DFT code's match a calculation with all the electrons."}, "notes": ["Sites are numbered by element in the order of the structure's list, and are given only where an element's atoms differ by 0.05 e or more.", "A Bader charge is not an oxidation state: in a salt it's usually smaller, and in an alloy it also counts how the atoms share the space.", "Our own script averages the atoms' charges, and gives any maximum of the density on a bond between two like atoms of a non-metal or metalloid to those atoms.", "Electrons between the atoms, as in an electride, count as an atom's unless the density has a maximum there.", "The values leave out spin–orbit coupling.", "The remaining notes are on the crystal's structure and ground state.", "r²SCAN can give a metal moments that are too large, or that the real one lacks, and can choose the wrong order."], "structure": {"cell": {"a": 3.007, "c": 15.057}, "sites": [["V", "1a", 0, 0, 0], ["V", "2g", 0, 0, 0.1986], ["V", "2g", 0, 0, 0.3991], ["W", "1d", 0.5, 0.5, 0.5], ["Ru", "2h", 0.5, 0.5, 0.0986], ["Ru", "2h", 0.5, 0.5, 0.2976]], "relaxed_in": "r²SCAN", "starting_structure": "a calculated one from the Alexandria database"}, "values": {"mean_charges_e": {"V": 1.04, "W": -0.7, "Ru": -1.13}, "charges_of_unlike_sites_e": {"V1": 1.12, "V2": 1.12, "V3": 0.93}, "mean_basin_volumes_Å3": {"V": 9.4, "W": 17.8, "Ru": 17.8}}, "ground_state": {"method": "r²SCAN", "program": "our DFT code", "energy_above_hull_meV_per_atom": 26, "magnetic_order": "ferromagnetic"}, "run_times": {"this_property": ["Our DFT code, r²SCAN single point with Bader charges (10 atoms, 784 k-points, spin-polarised): 41 s on 16 vCPUs (AMD EPYC)."]}}